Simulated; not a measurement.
{"formula": "SrGeIrO5", "space_group": "C2/c", "property": "Mössbauer parameters", "of": {"nucleus": "193Ir"}, "method": {"name": "r²SCAN", "program": "our DFT code", "known_error": "In our tests its isomer shifts missed 7 measured ones by 0.12 mm/s on average, of a range of 2.5, but none was in an alloy."}, "notes": ["The parameters are for atoms at rest. They are calculated with harder PAW data than usual. Velocities are for the γ ray of 73 keV. The splitting has the sign of eQVzz, for the ground level's tabulated quadrupole moment Q of +751 mb (Stone, IAEA, INDC(NDS)-0833, 2021).", "The hyperfine field rests on the calculated magnetic order, leaves out its orbital and dipolar parts, which can be as large, and isn't given as a value. It has hardly been tested at this nucleus, and may be several times off.", "The isomer shift is against Ir metal, from the density at the nucleus by a straight line that is fitted to the measured shifts of 7 sites. So few sites make the known error itself unsure, and five of them are complex ions, which we calculated in salts of our own choice. We have compared this nucleus's splitting with measurement in only one oxide, where they agreed.", "Spin–orbit coupling is left out, which can move the gradients at and beside Ir. In our tests it moved some heavy elements' by next to nothing, and Bi's in Bi₂Se₃ by over half.", "The gradients are those of the magnetic state, whose order, uneven filling of the orbitals or slight distortion can give a site a gradient or an asymmetry that the structure's symmetry forbids.", "In our repeats, our DFT code's and VASP's largest splittings of this nucleus differed by over a quarter in 8 of 34 crystals.", "The remaining notes are on the crystal's structure and ground state.", "Without a U, r²SCAN can turn an insulating oxide or halide with moments into a metal.", "r²SCAN can give a metal moments that are too large, or that the real one lacks, and can choose the wrong order."], "caution": "The crystal's structure or ground state is in some doubt; see the notes after the results.", "values": {"sites": {"Ir": {"isomer_shift_mm_per_s": -1.38, "contact_hyperfine_field_T": null}}}, "structure": {"cell": {"a": 6.811, "b": 9.246, "c": 7.172, "beta": 114.92}, "sites": [["Sr", "4e", 0, 0.3399, 0.25], ["Ge", "4e", 0, 0.6929, 0.25], ["Ir", "4a", 0, 0, 0], ["O", "4e", 0, 0.0716, 0.25], ["O", "8f", 0.1052, 0.2057, 0.6065], ["O", "8f", 0.1902, 0.4269, 0.9287]], "relaxed_in": "r²SCAN", "starting_structure": "a calculated one from the Alexandria database"}, "ground_state": {"method": "r²SCAN", "program": "our DFT code", "energy_above_hull_meV_per_atom": 57, "magnetic_order": "ferromagnetic", "kind_of_order_is_decided_in_this_method": false}, "notes_on_the_results": {"notes": ["At Ir, a coarser mesh of k-points changes the quadrupole splitting by 0.56 mm/s.", "At Ir the calculation gives a contact hyperfine field of −6.4 T, counted as positive along the crystal's net spin moment.", "By Löwdin's projections, Ir's d orbitals hold 7.02 electrons, and dxy + dx²−y² − (dxz + dyz)/2 − dz² is +0.07, with z along the axis of Vzz. These counts move charge from anions to cations, so they compare only between sites with like neighbours, and to about 0.03 electron. A positive imbalance makes Vzz more positive, but uneven p orbitals, which aren't counted, often outweigh it.", "The remaining notes are on the crystal's structure and ground state.", "The magnetic order is undecided, since the lowest states are too close to rank with confidence.", "Spin–orbit coupling takes the ground state's density of states at the Fermi level from 0.29 to 0.14 per eV per atom."]}, "run_times": {"this_property": ["Our DFT code, r²SCAN single point with electric field gradients, 2 runs (16 atoms, spin-polarised, 800 eV cutoff): 1.9 min (504 k-points) and 4.2 min (1,089 k-points) on 16 vCPUs (AMD EPYC).", "Our DFT code, r²SCAN single point (16 atoms, 504 k-points, spin-polarised): 66 s on 16 vCPUs (AMD EPYC).", "Together these used 1.9 vCPU-hours."]}}